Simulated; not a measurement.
{"formula": "LiAgPdCl6", "space_group": "P4_2nm", "property": "band gap", "method": {"name": "HSE06, without phonons or spin–orbit coupling, but for the values that name the coupling", "program": "dft", "known_error": "We have no test on such crystals, and in our tests on nine compounds of Pd, Pt or Ir without moments, none an oxide, fluoride or chloride, HSE06 missed the measured gap by 0.3 eV on average, either way."}, "values": {"band_gap_eV": 1.11, "gap_type": "indirect", "valence_top_at": "M", "conduction_bottom_at": "A", "least_direct_gap_eV": 1.14, "least_direct_gap_at": "A", "band_gap_with_spin_orbit_eV": 1.11}, "structure": {"cell": {"a": 5.992, "c": 11.166}, "sites": [["Li", "2a", 0, 0, 0], ["Ag", "2a", 0, 0, 0.3263], ["Pd", "2a", 0, 0, 0.6691], ["Cl", "4c", 0.1865, 0.1865, 0.8238], ["Cl", "4c", 0.1905, 0.1905, 0.5153], ["Cl", "4c", 0.2199, 0.2199, 0.1685]], "relaxed_in": "r²SCAN", "starting_structure": "a calculated one from the Alexandria database"}, "ground_state": {"method": "r²SCAN", "program": "dft", "energy_above_hull_meV_per_atom": 37, "band_gap_eV": 0.47, "magnetic_order": "none"}, "notes_on_the_results": {"notes": ["At their nearest, the two edges' k-points lie 0.28 Å⁻¹ apart.", "Spin–orbit coupling doesn't change the gap in r²SCAN on this structure, and so is taken not to change HSE06's."]}, "run_times": {"this_property": ["HSE06 single point with band energies (18 atoms, 75 k-points, bands at 6 k-points): 31 s on 16 vCPUs (AMD EPYC).", "r²SCAN+SOC single point with band energies (18 atoms, 75 k-points, with a search for the band edges over many further k-points): 35 s on 16 vCPUs (AMD EPYC).", "Together these used 18 vCPU-minutes.", "Of these, the runs added for a study of the band edges with spin–orbit coupling (methods run: r²SCAN+SOC) used 9.3 vCPU-minutes.", "A calculation may also rest on runs that weren't added for it."]}}